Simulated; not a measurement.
{"formula": "ScHfNb", "space_group": "P4/nmm", "property": "Bader charges", "method": {"name": "r²SCAN, with Bader's analysis of the density", "program": "our DFT code", "known_error": "In our tests on over 100 crystals, our DFT code's and VASP's mean charges of an element differed by 0.01 e in the median, and by about 0.3 e at most, in perchlorates, where our DFT code's match a calculation with all the electrons."}, "notes": ["A Bader charge is not an oxidation state: in a salt it's usually smaller, and in an alloy it also counts how the atoms share the space.", "Our own script averages the atoms' charges, and gives any maximum of the density on a bond between two like atoms of a non-metal or metalloid to those atoms.", "The values leave out spin–orbit coupling.", "The remaining notes are on the crystal's structure and ground state.", "r²SCAN can give a metal moments that are too large, or that the real one lacks, and can choose the wrong order."], "caution": "Some of these results are doubtful; see the notes after them.", "structure": {"origin_choice": 2, "cell": {"a": 3.376, "c": 11.418}, "sites": [["Sc", "2c", 0.25, 0.25, 0.0951], ["Hf", "2c", 0.25, 0.25, 0.7181], ["Nb", "2c", 0.25, 0.25, 0.4355]], "relaxed_in": "r²SCAN", "starting_structure": "a calculated one from the Alexandria database"}, "values": {"mean_charges_e": null}, "ground_state": {"method": "r²SCAN", "program": "our DFT code", "energy_above_hull_meV_per_atom": 75, "magnetic_order": "ferromagnetic", "kind_of_order_is_decided_in_this_method": false}, "notes_on_the_results": {"notes": ["A run for this analysis departs from the ground state's: a moment differs by 0.21 μB. So one of the two isn't converged, or they are in different states. For that reason its figures, which follow, don't count as the crystal's values.", "Bader charges, in e, as each element's mean: Sc +0.79, Hf −0.40 and Nb −0.39.", "The atoms' regions have mean volumes, in Å³, of: Sc 17.7, Hf 27.0 and Nb 20.3.", "The remaining notes are on the crystal's structure and ground state.", "The magnetic order is undecided, since the lowest states are too close to rank with confidence."]}, "run_times": {"this_property": ["Our DFT code, r²SCAN single point with Bader charges, 2 runs (6 atoms, 968 k-points, spin-polarised): 2.2 to 2.6 min each on 4 vCPUs (AMD EPYC)."]}}